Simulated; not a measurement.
{"formula": "Pd", "space_group": "Fm-3m", "property": "magnetic ground state among collinear orders", "method": {"name": "r²SCAN", "program": "dft", "known_error": "On metals with no moment on V to Ni or in an f shell in our tests, it told rightly whether a magnet has a net moment or is an antiferromagnet in 4 of 7, gave moments to 7 of 18 that have no magnetic order, and made weak magnets' moments several times too large."}, "notes": ["The moments are spins alone, and a site's is that within a sphere whose radius is about 0.4 of its atom's shortest bond."], "caution": "Some of these results are doubtful; see the notes after them.", "structure": {"cell": {"a": 3.912}, "sites": [["Pd", "4a", 0, 0, 0]], "relaxed_in": "r²SCAN", "starting_structure": "a measured one from the Crystallography Open Database"}, "values": {"magnetic_order": "ferromagnetic", "kind_of_order_is_decided_in_this_method": true, "net_moment_μB_per_formula_unit": 0.42, "magnetisation_T": 0.32, "site_moments_μB": {"Pd": 0.44}, "spin_polarisation_at_fermi_level_percent": -79, "list_of_orders": [{"order": "parallel spins", "energy_meV_per_magnetic_atom": 0}, {"order": "no moments", "energy_meV_per_magnetic_atom": 11.4}]}, "measured": ["Measurements find no magnetic order (quoted by Finazzi et al., Scientific Reports, 2018)."], "ground_state": {"method": "r²SCAN", "program": "dft", "energy_above_hull_meV_per_atom": 0}, "notes_on_the_results": {"notes": ["By their coarse meshes of k-points, the list's energies can be several meV off.", "The polarisation is averaged over about 0.1 eV, and is negative since it favours the minority spin.", "Learned potentials relaxed some other structures of this formula and put them higher, and DFT didn't calculate them, so one may still be lower.", "DFT often gives a metal weak moments that the real one lacks, so this one's may not be real.", "This is the lowest state found from seven collinear starts. The list's distances and energies, per Pd, are from rougher runs with fewer k-points, on the structure relaxed from parallel spins. With the two compared states relaxed and with the full k-points, the best other state lies 11.7 meV per Pd higher."]}}